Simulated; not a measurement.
{"material": "amorphous SiO₂/largely crystalline HfO₂ with an oxide layer of 75% Nd and 25% Dy", "family": "dipole layers between amorphous silica and largely crystalline hafnia", "design": {"dopant": "Dy", "codopant": "Nd", "share": 75}, "added_cations_1e14_per_cm2": {"Dy": 1.81, "Nd": 5.44}, "method": "Learned potentials made this structure. NEP89 quenched the two films, and PET-MAD relaxed them, and then, with every mass set to 25 u, melted the middle of the stack at 5000 K, held it at 3200 K for 4.5 ps, cooled it to 1400 K in 9 ps and then to 100 K, and relaxed it. r²SCAN in our DFT code at 500 eV (PAW, Γ point, dipole correction) then relaxed it for up to 12 steps, towards 0.12 eV/Å. Atoms tagged 0 stayed where the potentials put them, and those tagged 2 moved as one body. The undoped stacks' and crystalline oxides' values were calculated beforehand in our DFT code, with the same PAW files. A threshold shift is the vacuum step of a blank, which is the same stack with a layer of HfO₂, less this stack's. The learned potential is poor for open 4f shells, so it melted Y in place of Dy, and only the DFT relaxation tells the two apart. There Dy is trivalent, with its 4f electrons held in the core, so their levels are left out of the gap. The learned potential is poor for open 4f shells, so it melted La in place of Nd, and only the DFT relaxation tells the two apart. There Nd is trivalent, with its 4f electrons held in the core, so their levels are left out of the gap.", "check_against_measurements": "This method missed its check: for six elements, differences between mean shifts were 0.32 V off, where 0.25 was allowed and predicting no change gives 0.44. That supports a large change's direction, and not its size. The other quantities are unchecked. Measured with Dy alone, in other stacks: about −0.25 V from a 1 nm cap, of which an unknown share reached the interface (Van Elshocht et al., Journal of Vacuum Science and Technology B 27, 209, 2009). No measured shift was compared for Nd.", "limits": "There is no silicon channel, gate metal or fixed charge, and the layer was put at the interface by hand. The potentials have no explicit long-range electrostatics. PET-MAD's energies favour large dipoles more than r²SCAN's do, so it probably exaggerates differences between layers. The slab's free faces can set its gap. The melt's height is fixed by an assumed volume for each oxide, which the added thickness mostly repeats.", "note": "This is one small glass. Its step scatters from glass to glass by 0.6 to 1.2 V, depending on the layer, so only the mean of many is a prediction. A state's shares are as our DFT code divides it among the atoms, and another division would give other shares.", "caution": "Some of these results are doubtful; see the notes after them.", "zero_of_the_shifts": "The blank only adds HfO₂ to HfO₂, which should shift nothing, yet its vacuum step lies 0.26 ± 0.05 V from that of the stack with no layer, for an unknown cause. So the zero of these shifts is unsure by about that much, and those from the blank were mostly more negative than the measured ones.", "threshold_shift_of_all_cells_V": {"mean": -0.584, "standard_error": 0.072, "cells": 128, "mean_from_the_stack_with_no_layer": -0.319}, "r2SCAN": {"vacuum_step_hafnia_less_silica_eV": -1.387, "slab_gap_eV": 4.205, "highest_filled_state_shares": {"O": 0.95, "Si": 0.01, "Hf": 0.04, "Nd": 0.0, "Dy": 0.0}, "lowest_empty_state_shares": {"O": 0.44, "Si": 0.0, "Hf": 0.49, "Nd": 0.06, "Dy": 0.0}, "threshold_shift_V": 0.503, "largest_force_left_eV_per_angstrom": 0.153, "dopants": {"Dy": {"effective_coordination_number": 5.65, "oxygen_bond_angstrom": 2.269, "share_of_its_oxygens_on_Si": 0.67, "share_of_its_oxygens_on_Hf": 0.5}, "Nd": {"effective_coordination_number": 4.97, "oxygen_bond_angstrom": 2.375, "share_of_its_oxygens_on_Si": 0.38, "share_of_its_oxygens_on_Hf": 0.72}}, "Si_O_Si_bridges": 41, "oxygens_on_one_Si": 15, "O_O_bonds": 0}, "structure_from_the_learned_potentials": {"cell_angstrom": [10.5, 10.5, 29.0], "elements": "O Si O O O O Si O O O Si O O Si O O Si Si Si O O Si O O O Si Si O Si O O O Si O O Si Si O O Si O Si O Si O O O O Si Si O O Si O O Si O O Si O O O O O O O Si O O O Si O O O Hf O O O O O Hf O O Hf O O Hf O O O Hf O O O Hf O O O Hf O Hf O O O O O O O O O O O Hf O O Hf Hf Hf O O Hf O O Hf Hf Hf Hf Hf Hf Hf O O O Hf Hf Hf O O O O O O Hf O Nd Nd O O Dy O Dy O O Nd O O O O Nd Nd O O Nd O", "tags": "01001000101100110111010010110011010010011000100000010010000101110110111111221222111211221221211221211122211212222211212222212122211111112111121211111111111111111111", "positions_angstrom": [[7.891, 5.193, 6.174], [9.317, 1.915, 10.385], [6.822, 0.282, 7.903], [1.609, 0.13, 7.854], [2.471, 4.017, 11.792], [0.536, 1.276, 5.732], [8.693, 3.921, 6.838], [8.406, 7.182, 7.875], [7.089, 0.918, 16.219], [0.491, 7.145, 7.767], [8.879, 4.686, 9.915], [7.846, 1.875, 9.7], [2.058, 3.404, 5.224], [9.74, 7.282, 8.813], [9.73, 6.063, 9.986], [6.883, 8.919, 9.951], [4.563, 2.6, 8.112], [8.246, 2.27, 16.487], [3.531, 4.177, 10.586], [7.394, 4.783, 10.494], [5.439, 8.671, 7.607], [2.574, 0.97, 11.509], [3.94, 5.146, 5.085], [1.858, 6.798, 5.494], [9.635, 3.537, 10.807], [4.308, 0.776, 5.783], [6.064, 5.647, 10.708], [1.91, 1.522, 10.12], [6.03, 9.64, 8.757], [7.02, 7.79, 5.701], [1.71, 1.208, 12.872], [8.377, 1.837, 18.106], [7.302, 1.797, 8.169], [9.854, 8.606, 9.666], [4.41, 7.724, 5.339], [0.564, 7.515, 6.171], [6.565, 8.505, 11.524], [9.622, 7.086, 5.543], [4.414, 2.258, 5.035], [1.97, 4.64, 15.585], [9.514, 1.014, 11.652], [1.221, 1.483, 8.656], [6.127, 2.892, 8.21], [3.434, 6.524, 5.821], [4.913, 4.698, 11.381], [3.928, 3.719, 7.158], [5.436, 10.142, 5.426], [4.317, 1.161, 7.375], [8.194, 6.815, 6.294], [3.628, 3.622, 5.569], [8.135, 2.38, 6.885], [2.582, 9.829, 11.236], [0.884, 2.815, 6.153], [3.536, 6.479, 7.431], [10.16, 1.513, 9.045], [1.424, 10.497, 6.232], [8.848, 4.271, 8.398], [2.868, 0.084, 5.496], [5.616, 8.594, 5.99], [9.375, 5.731, 14.6], [0.703, 9.109, 5.913], [6.545, 6.869, 11.65], [10.071, 9.568, 14.178], [4.721, 10.192, 9.582], [10.112, 3.799, 6.064], [3.954, 2.975, 9.571], [3.846, 6.527, 8.985], [1.507, 2.741, 7.669], [5.419, 6.19, 9.316], [7.617, 9.119, 12.562], [3.926, 9.191, 10.591], [2.942, 5.395, 9.695], [7.352, 8.514, 19.008], [10.41, 3.236, 19.518], [10.067, 0.586, 22.436], [8.32, 9.97, 22.149], [0.916, 8.862, 16.424], [6.568, 9.648, 23.961], [8.318, 7.247, 21.957], [8.315, 1.997, 21.949], [10.475, 4.672, 18.163], [3.609, 4.698, 15.27], [5.673, 9.403, 15.298], [4.817, 8.501, 23.538], [10.069, 5.845, 20.318], [6.285, 3.355, 19.891], [1.316, 8.502, 23.542], [1.316, 4.724, 22.151], [5.076, 2.329, 17.669], [4.816, 9.971, 22.146], [8.316, 3.248, 23.535], [1.467, 3.55, 14.428], [8.317, 4.722, 22.149], [6.454, 6.1, 20.273], [7.983, 2.368, 19.958], [3.068, 1.955, 23.905], [3.071, 7.207, 23.914], [7.154, 3.479, 15.989], [6.567, 5.836, 22.44], [3.413, 3.174, 19.679], [10.424, 7.676, 14.987], [9.299, 1.404, 15.562], [4.814, 4.723, 22.15], [6.564, 7.208, 23.909], [6.566, 1.956, 23.903], [3.176, 6.045, 20.3], [9.317, 3.762, 16.716], [4.813, 7.248, 21.954], [3.034, 0.754, 20.353], [4.814, 1.997, 21.949], [10.063, 1.954, 23.908], [1.316, 9.972, 22.148], [3.066, 0.586, 22.434], [1.313, 7.25, 21.959], [9.997, 0.783, 20.298], [8.318, 6.952, 19.754], [8.318, 8.5, 23.54], [2.448, 9.522, 17.546], [3.065, 9.648, 23.962], [1.313, 1.999, 21.952], [4.815, 3.248, 23.535], [10.068, 9.647, 23.965], [10.064, 7.205, 23.917], [1.254, 7.201, 19.826], [10.066, 5.838, 22.443], [4.756, 1.599, 19.588], [1.315, 3.25, 23.537], [6.568, 0.585, 22.434], [3.065, 5.838, 22.442], [5.185, 3.908, 16.367], [8.661, 5.886, 18.004], [1.169, 0.599, 18.142], [6.677, 0.835, 20.252], [8.12, 5.44, 16.072], [4.661, 4.725, 19.761], [5.05, 0.622, 16.33], [6.566, 4.396, 23.963], [4.836, 5.172, 17.902], [2.51, 8.681, 19.41], [3.909, 8.037, 17.246], [1.061, 6.323, 18.124], [10.066, 4.395, 23.965], [1.257, 1.74, 19.799], [3.065, 4.396, 23.965], [4.558, 7.381, 15.328], [10.188, 9.313, 11.759], [4.003, 1.57, 11.881], [4.732, 2.254, 15.11], [7.829, 9.802, 14.768], [10.011, 8.3, 19.599], [3.431, 2.872, 13.472], [1.551, 4.016, 17.0], [0.307, 7.314, 12.962], [0.9, 0.865, 15.053], [4.551, 10.421, 18.297], [1.477, 6.12, 15.099], [3.465, 7.902, 9.744], [6.182, 5.781, 15.646], [0.397, 5.099, 12.828], [4.925, 8.202, 19.458], [4.971, 8.848, 11.804], [3.061, 0.146, 15.953], [9.242, 9.936, 18.364], [8.589, 7.963, 15.807]]}, "structure_after_r2SCAN": {"cell_angstrom": [10.5, 10.5, 29.0], "elements": "O Si O O O O Si O O O Si O O Si O O Si Si Si O O Si O O O Si Si O Si O O O Si O O Si Si O O Si O Si O Si O O O O Si Si O O Si O O Si O O Si O O O O O O O Si O O O Si O O O Hf O O O O O Hf O O Hf O O Hf O O O Hf O O O Hf O O O Hf O Hf O O O O O O O O O O O Hf O O Hf Hf Hf O O Hf O O Hf Hf Hf Hf Hf Hf Hf O O O Hf Hf Hf O O O O O O Hf O Nd Nd O O Dy O Dy O O Nd O O O O Nd Nd O O Nd O", "tags": "01001000101100110111010010110011010010011000100000010010000101110110111111221222111211221221211221211122211212222211212222212122211111112111121211111111111111111111", "positions_angstrom": [[7.891, 5.193, 6.174], [9.326, 1.882, 10.371], [6.822, 0.282, 7.903], [1.609, 0.13, 7.854], [2.494, 3.933, 11.786], [0.536, 1.276, 5.732], [8.693, 3.921, 6.838], [8.406, 7.182, 7.875], [7.205, 0.753, 16.098], [0.491, 7.145, 7.767], [8.914, 4.664, 9.918], [7.848, 1.879, 9.698], [2.058, 3.404, 5.224], [9.74, 7.282, 8.813], [9.756, 6.049, 9.971], [6.874, 8.854, 9.896], [4.563, 2.6, 8.112], [8.331, 2.14, 16.187], [3.55, 4.126, 10.585], [7.438, 4.737, 10.518], [5.439, 8.671, 7.607], [2.617, 0.876, 11.442], [3.94, 5.146, 5.085], [1.858, 6.798, 5.494], [9.681, 3.506, 10.797], [4.308, 0.776, 5.783], [6.084, 5.57, 10.681], [1.896, 1.467, 10.117], [6.03, 9.64, 8.757], [7.02, 7.79, 5.701], [1.747, 1.047, 12.802], [8.51, 1.762, 17.795], [7.302, 1.797, 8.169], [9.846, 8.612, 9.641], [4.41, 7.724, 5.339], [0.564, 7.515, 6.171], [6.606, 8.439, 11.468], [9.622, 7.086, 5.543], [4.414, 2.258, 5.035], [1.998, 4.514, 15.42], [9.546, 0.931, 11.592], [1.221, 1.483, 8.656], [6.127, 2.892, 8.21], [3.434, 6.524, 5.821], [4.937, 4.626, 11.356], [3.928, 3.719, 7.158], [5.436, 10.142, 5.426], [4.317, 1.161, 7.375], [8.194, 6.815, 6.294], [3.628, 3.622, 5.569], [8.135, 2.38, 6.885], [2.588, 9.734, 11.16], [0.884, 2.815, 6.153], [3.536, 6.479, 7.431], [10.158, 1.524, 9.013], [1.424, 10.497, 6.232], [8.848, 4.271, 8.398], [2.868, 0.084, 5.496], [5.616, 8.594, 5.99], [9.399, 5.924, 14.444], [0.703, 9.109, 5.913], [6.513, 6.811, 11.617], [10.178, 9.526, 13.892], [4.718, 10.18, 9.57], [10.112, 3.799, 6.064], [3.93, 2.921, 9.562], [3.885, 6.453, 8.973], [1.507, 2.741, 7.669], [5.451, 6.07, 9.264], [7.712, 9.02, 12.444], [3.982, 9.132, 10.57], [2.96, 5.343, 9.693], [7.156, 8.387, 18.676], [10.384, 3.13, 19.218], [9.972, 0.441, 22.024], [8.225, 9.825, 21.737], [1.479, 8.809, 15.778], [6.473, 9.503, 23.549], [8.224, 7.101, 21.545], [8.22, 1.852, 21.538], [10.46, 4.627, 17.914], [3.622, 4.487, 15.032], [5.75, 9.288, 15.042], [4.722, 8.355, 23.126], [10.002, 5.723, 19.899], [6.261, 3.297, 19.538], [1.221, 8.357, 23.13], [1.221, 4.578, 21.74], [5.131, 2.243, 17.338], [4.722, 9.826, 21.735], [8.221, 3.102, 23.124], [1.409, 3.41, 14.333], [8.222, 4.576, 21.738], [6.358, 6.013, 19.892], [7.923, 2.279, 19.596], [2.973, 1.81, 23.494], [2.976, 7.061, 23.502], [7.248, 3.32, 15.699], [6.472, 5.69, 22.029], [3.434, 3.117, 19.296], [10.614, 7.714, 14.799], [9.278, 1.369, 15.111], [4.72, 4.578, 21.738], [6.469, 7.062, 23.497], [6.471, 1.81, 23.492], [3.092, 5.979, 19.877], [9.433, 3.651, 16.404], [4.718, 7.102, 21.542], [2.923, 0.675, 19.916], [4.72, 1.852, 21.538], [9.968, 1.809, 23.497], [1.221, 9.827, 21.737], [2.971, 0.441, 22.023], [1.218, 7.104, 21.548], [9.879, 0.615, 19.908], [8.226, 6.861, 19.371], [8.223, 8.354, 23.128], [2.609, 9.556, 17.263], [2.97, 9.503, 23.55], [1.218, 1.854, 21.54], [4.72, 3.102, 23.124], [9.974, 9.501, 23.553], [9.969, 7.059, 23.506], [1.129, 7.218, 19.418], [9.971, 5.692, 22.032], [4.696, 1.539, 19.236], [1.22, 3.105, 23.126], [6.474, 0.439, 22.022], [2.97, 5.693, 22.03], [5.276, 3.797, 16.039], [8.564, 5.763, 17.66], [1.022, 0.438, 17.644], [6.624, 0.731, 19.841], [8.177, 5.206, 15.776], [4.611, 4.678, 19.347], [5.154, 0.538, 16.0], [6.471, 4.251, 23.552], [4.842, 5.12, 17.496], [2.42, 8.658, 19.079], [3.969, 7.953, 17.058], [0.889, 6.384, 17.695], [9.971, 4.25, 23.554], [1.072, 1.522, 19.365], [2.97, 4.251, 23.554], [4.665, 7.267, 15.163], [10.484, 9.328, 11.619], [4.042, 1.455, 11.799], [5.034, 2.156, 14.749], [8.001, 9.875, 14.486], [9.844, 8.209, 19.22], [3.39, 2.664, 13.444], [1.635, 4.012, 16.895], [0.569, 7.323, 12.791], [0.915, 0.682, 14.937], [4.559, 10.324, 17.978], [1.55, 5.97, 14.839], [3.545, 7.829, 9.745], [6.272, 5.64, 15.299], [0.53, 5.094, 12.741], [4.846, 8.098, 19.215], [5.022, 8.831, 11.784], [3.144, 0.39, 15.735], [8.859, 9.799, 17.952], [8.992, 8.507, 15.927]]}, "notes_on_the_results": {"known_limit": "Where our DFT code holds a lanthanide's 4f shell in the core, it uses pslibrary's PAW files with an added f projector. That projector was set by agreement with VASP, so a repeat in VASP isn't wholly independent. "}, "run_times": ["melt and quench of 2 cells with the learned potential PET-MAD, 64 runs (164 atoms): 2,217 to 6,336 s each on 4 vCPUs (AMD EPYC, Intel Xeon).", "r²SCAN relaxation in our DFT code, 128 runs (164 atoms): 153 to 1,060 s each on 16 vCPUs (AMD EPYC, Intel Xeon).", "HSE06 single point in our DFT code, 4 runs (164 atoms): 430 to 1,171 s each on 16 vCPUs (AMD EPYC, Intel Xeon)."]}